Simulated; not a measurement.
{"formula": "Rh6Zn5Ge", "space_group": "Cmmm", "property": "relaxed structure and formation energy", "method": {"name": "r²SCAN", "program": "dft", "known_error": "On alloys and other crystals with few anions or none in our tests, it missed measured formation enthalpies by 0.05 eV per atom and volumes by 1.5% on average. Its competing phases and elements may have used any of our builds. Put on one zero, their energies agreed within 0.13 meV per atom in nine of ten, but about one magnetic run in fifty ended in another state."}, "notes": ["A learned potential took the relaxation's first steps, and DFT finished it. No distortion of lower symmetry was looked for, except any that an order of spins or orbitals brings, so the crystal may be unstable against one.", "The hull is built from a list of measured and predicted phases of these elements, in the same method. Most of those were relaxed by a learned potential and then loosely by DFT, which in a few left the potential's cell as it was.", "In our tests the cohesive energies of 22 transition metals missed by 0.4 eV per atom on average, and a compound carries its elements' errors in proportion.", "The states at the Fermi level are averaged over about 0.1 eV.", "A label such as Rh1 counts that element's sites, in the structure's order.", "The formation energy is relative to fcc Rh, hcp Zn and diamond Ge.", "Our list of phases has no other structure of this formula, so none was compared."], "structure": {"cell": {"a": 4.224, "b": 12.67, "c": 5.971}, "sites": [["Rh", "4k", 0, 0, 0.2581], ["Rh", "8n", 0, 0.3374, 0.2521], ["Zn", "2b", 0.5, 0, 0], ["Zn", "4i", 0, 0.1674, 0], ["Zn", "4j", 0, 0.1727, 0.5], ["Ge", "2c", 0.5, 0, 0.5]], "relaxed_in": "r²SCAN", "before_relaxation": {"source": "a calculated one from the Alexandria database", "space_group": "Cmmm", "cell": {"a": 4.263, "b": 12.81, "c": 6.064}, "sites": [["Rh", "4k", 0, 0, 0.2587], ["Rh", "8n", 0, 0.3374, 0.2522], ["Zn", "2b", 0.5, 0, 0], ["Zn", "4i", 0, 0.1672, 0], ["Zn", "4j", 0, 0.1727, 0.5], ["Ge", "2c", 0.5, 0, 0.5]]}}, "values": {"formation_energy_eV_per_atom": -0.528, "energy_above_hull_meV_per_atom": 0, "cohesive_energy_eV_per_atom": 4.19, "band_gap_eV": 0.0, "states_at_fermi_level_per_eV_per_atom": 0.33, "unenhanced_sommerfeld_coefficient_mJ_per_K2_per_mol_of_atoms": 0.78, "density_g_per_cm3": 10.57, "volume_Å3_per_atom": 13.31, "magnetic_order": "none", "dimensions_of_bonding": 3, "is_polar": false, "nearest_neighbours_Å": {"Rh–Ge": 2.54, "Rh–Zn": 2.55}, "neighbours": {"Rh1": "2 Ge at 2.56 Å, 6 Zn (2 at 2.61 and 4 at 2.62 Å) and 6 Rh (1 at 2.89, 4 at 2.95 and 1 at 3.08 Å)", "Rh2": "1 Ge at 2.54 Å, 7 Zn at 2.55 to 2.63 Å and 6 Rh at 2.95 to 3.06 Å", "Zn1": "8 Rh (4 at 2.55 and 4 at 2.61 Å), 2 Ge at 2.99 Å and 4 Zn at 2.99 Å", "Zn2": "8 Rh (4 at 2.59, 2 at 2.62 and 2 at 2.63 Å) and 6 Zn (2 at 2.97 and 4 at 2.99 Å)", "Zn3": "8 Rh (2 at 2.56, 4 at 2.58 and 2 at 2.62 Å) and 4 Zn (2 at 2.88 and 2 at 2.99 Å)", "Ge": "8 Rh (4 at 2.54 and 4 at 2.56 Å) and 6 Zn (2 at 2.99 and 4 at 3.04 Å)"}, "lowest_mixture_of_other_formulas": [{"formula": "Rh4Zn3Ge", "space_group": "R-3m", "share_of_atoms": 0.667, "formation_energy_eV_per_atom": -0.561, "structure_is_by_analogy": true}, {"formula": "RhZn", "space_group": "Pm-3m", "share_of_atoms": 0.333, "formation_energy_eV_per_atom": -0.436, "structure_is_from": "the Materials Project"}], "energy_above_that_mixture_meV_per_atom": -9}, "notes_on_the_results": {"notes": ["The relaxed crystal is itself among the listed phases, one from Alexandria.", "No lower state came from starting with parallel spins."]}, "run_times": {"relaxation_and_ground_state": ["The learned potential PET-MAD, first guess at the structure, which DFT may not use (12 atoms): 21 s on 4 vCPUs (AMD EPYC).", "r²SCAN single point, 5 runs (12 atoms): from 13 s (192 k-points, light settings) to 28 s (540 k-points) on 4 vCPUs (AMD EPYC), summing to 1.8 min.", "r²SCAN relaxation (12 atoms, 216 k-points, 4 steps): 10 s on 16 vCPUs (AMD EPYC).", "r²SCAN single point with band energies (12 atoms, 270 k-points, bands at 244 k-points): 15 s on 16 vCPUs (AMD EPYC).", "Together these used 15 vCPU-minutes."]}}